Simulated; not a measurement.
{"subject": "Diffusion of one W adatom on Cu(100) with Sb in a quarter of its top layer", "series": ["Adatoms on Cu(100) with Sb in a quarter of its top layer, in which the adatom changes", "W adatoms on Cu(100), with a solute in a quarter of its top layer, in which the solute changes"], "substrate": "The cell has Cu₇₆Sb₄ and one adatom, in 10.07 × 10.07 Å at 90°, and is 22.6 Å high. It was cut from the fcc crystal (a = 3.561 Å in r²SCAN+rVV10), with close-packed rows along x, and its lowest 32 atoms are held. The added element's arrangement is a chosen model, p(2×2), and wasn't compared with others, such as mixed, clustered or misfitted ones. The clean slab was relaxed in each semilocal method, also from one random shake, which found nothing lower by over 0.02 eV. No other reconstruction was tried, whatever the real face does.", "method": {"r²SCAN+rVV10": "Plane-wave PAW in the DFT code, with a cutoff of 450 eV (the middle of a smooth one), 3 × 3 k-points centred on Γ, Gaussian smearing of 0.15 eV extrapolated to zero, and a dipole correction. Spin is collinear, with a free moment. Each site and saddle is converged to 0.03 eV/Å on DFT's own forces, and each saddle's DFT curvature along its path is negative or nearly zero, unless a doubt says otherwise. Forces had an SCF tolerance of 1e-6 eV an atom, which is looser than the default. Each energy had the default, and the program's search for lower electronic states.", "PBEsol": "Converged in the same way at its own lattice constant (+0.1%), with a cutoff of 420 eV. Its points began at r²SCAN+rVV10's, and it had no search of its own for other sites or paths.", "RPBE": "Converged in the same way at its own lattice constant (+3.2%), with a cutoff of 420 eV. Its points began at r²SCAN+rVV10's, and it had no search of its own for other sites or paths.", "search": "The learned potential PET-MAD-S v1.6.0 and then PET-OMat-S v1.0.0, corrected to this case's 9 r²SCAN+rVV10 points, proposed the structures. From 9 unlike places it found 0 sites and traced 0 paths between sites. Exchange with the surface's atoms isn't covered. Every energy here is DFT's, but which sites a saddle joins, and the stability of each point in other directions, rest on that corrected potential.", "left_out": "The energies have no zero-point or thermal part, and no spin–orbit coupling. The cell is neutral, and the surface has no defects but those named."}, "known_errors": ["No measurement on a strained, capped, alloyed or partly covered metal was compared. Against 87 measured barriers on flat faces, mostly of metals, r²SCAN+rVV10's median error is 26% (0.08 eV), more often too high than too low, which misses our mark of 20%. Between cases that share an adatom or a substrate and differ by over 0.1 eV, it has the right order in 169 of 186 pairs, with a mean error of 47% of the mean difference. The measurements have errors too, and those of different laboratories sometimes differ severalfold. On the 67 that all three have, the median errors are 25% in r²SCAN+rVV10, 26% in PBEsol and 19% in RPBE.", "Against 26 measured adsorption energies of metal atoms, nearly all on metals, r²SCAN+rVV10's median error is 26% (0.53 eV; always guessing the measured median gives 15%), and it binds too strongly in 21. That misses our mark of 10%.", "A harder search from other starts, begun on another potential, was made for 24 random cases of this sort. It changed none of 31 barriers by over 0.03 eV, and 2 more had a value in only one of the searches. Rearranged structures are only met by chance, and it met one over 0.1 eV below the usual search's lowest in 1 of those cases. In one its lowest site was 1.6 eV (20%) higher.", "In 15 random cases on flat metals, two more layers with a finer k-mesh and more vacuum changed barriers by a mean of 0.01 eV (2% of their mean size) and at most 0.03 eV, and adsorption energies by a mean of 0.04 eV (1% or less of their mean size) and at most 0.14 eV. In 1 case the larger cell gave no barrier. In one more the two cells' lowest sites were unlike structures, 2.8 eV apart.", "In 11 random cases on flat metals, a wider cell changed barriers by a mean of 0.01 eV (3% of their mean size) and at most 0.07 eV, and adsorption energies by a mean of 0.04 eV (1% of their mean size) and at most 0.11 eV. In one more the two cells' lowest sites were unlike structures, 1.1 eV apart."], "meanings": "An adsorption energy is from the clean slab and the free atom, and is negative where the atom binds. A barrier for hopping is the highest saddle on the lowest route that was found from the adatom's lowest site to a copy of it, less that site's energy. A structure counts as rearranged, and not as a site, if an atom of the slab has left its place, or if the adatom lies over 2 Å below where it would touch the slab from above (by covalent radii).", "energies_eV": {"adsorption energy in the rearranged structure": {"r²SCAN+rVV10": -6.315, "PBEsol": -7.13, "RPBE": -5.768}}, "not_found": ["r²SCAN+rVV10 has no barrier for hopping in the easiest direction, as the starts that were followed sank or reacted on the learned potential. That is no proof that DFT has no site on the surface."], "agreement_between_methods": ["They agree on the sign of each energy that more than one of them gives."], "sites_and_saddles_in_r²SCAN+rVV10": {"rearranged structure": {"nearest_neighbours_A": "1 Cu at 2.51, 1 Cu at 2.53, 2 Cu at 2.57, 1 Sb at 2.63, 1 Sb at 2.69, 1 Cu at 2.75, 2 Cu at 2.76", "height_over_the_clean_slab's_outermost_atom_A": -0.47, "most_displaced_atom_of_the_slab": "Sb, by 4.20 Å, with its neighbours 1 Cu at 2.58, 1 W at 2.63, 1 Cu at 2.66, 1 Cu at 2.67 Å", "adatom's_Bader_charge_e": 0.53, "adatom's_Hirshfeld_moment_muB": 0.0, "change_in_the_work_function_eV": 0.15, "atoms_around_the_adatom_A": "W 0.00 0.00 0.00; Cu 0.38 -2.48 -0.14; Cu -0.93 1.26 -1.99; Cu 0.34 2.54 -0.09; Cu -0.96 -1.27 -2.02; Sb 1.55 1.13 1.80; Sb -2.52 -0.06 0.94; Cu 1.54 -1.25 -1.91; Cu 1.54 1.25 -1.92; Cu 2.76 -0.07 -0.13; Cu -2.14 2.34 -0.16; Cu -2.10 -2.41 -0.16; Cu 0.32 -0.01 -3.73; Cu 2.88 2.45 -0.10; Cu 2.86 -2.53 -0.18; Cu -3.44 -1.24 -1.90; Cu -3.46 1.23 -1.91"}}, "clean_surface": {"work_function_eV": {"r²SCAN+rVV10": 4.53, "PBEsol": 4.47, "RPBE": 4.25}}, "free_atom": {"moment_muB": {"r²SCAN+rVV10": 6.0, "PBEsol": 6.0, "RPBE": 6.0}, "note": "Each is that method's lowest state, while the real atom has 4 unpaired electrons (by ASE's table)."}, "run_times": ["r²SCAN+rVV10 relaxation of a bulk metal in the DFT code (1 atoms): 8 s on 8 vCPUs (AMD EPYC).", "r²SCAN+rVV10 relaxation of a clean slab (80 atoms): 393 s on 16 vCPUs (AMD EPYC).", "search for sites and paths on the learned potential PET-MAD-S v1.6.0 (81 atoms): 257 s on 8 vCPUs (AMD EPYC).", "r²SCAN+rVV10 single points that steer the search in the DFT code, 4 runs (81 atoms): 170 to 414 s each on 16 vCPUs (AMD EPYC, Intel Xeon).", "search for sites and paths on the learned potential PET-OMat-S v1.0.0, corrected to the DFT points so far, 2 runs (81 atoms): 114 to 119 s each on 8 vCPUs (AMD EPYC).", "r²SCAN+rVV10 points that settle a minimum, and its search for lower states, in the DFT code (81 atoms): 1,667 s on 16 vCPUs (Intel Xeon).", "r²SCAN+rVV10 single point of a clean slab, with the search for lower states, in the DFT code (80 atoms): 554 s on 16 vCPUs (AMD EPYC).", "r²SCAN+rVV10 states of a free atom in the DFT code (1 atoms): 31 s on 8 vCPUs (AMD EPYC).", "PBEsol relaxation of a bulk metal in the DFT code (1 atoms): 7 s on 8 vCPUs (AMD EPYC).", "PBEsol relaxation of a clean slab, 2 runs (80 atoms): 26 to 384 s each on 16 vCPUs (AMD EPYC).", "PBEsol single point of a clean slab, with the search for lower states, in the DFT code (80 atoms): 380 s on 16 vCPUs (Intel Xeon).", "PBEsol states of a free atom in the DFT code (1 atoms): 13 s on 8 vCPUs (AMD EPYC).", "PBEsol points that settle a minimum, and its search for lower states, in the DFT code (81 atoms): 506 s on 16 vCPUs (AMD EPYC).", "RPBE relaxation of a bulk metal in the DFT code (1 atoms): 6 s on 8 vCPUs (AMD EPYC).", "RPBE relaxation of a clean slab, 2 runs (80 atoms): 33 to 422 s each on 16 vCPUs (AMD EPYC).", "RPBE single point of a clean slab, with the search for lower states, in the DFT code (80 atoms): 448 s on 16 vCPUs (AMD EPYC).", "RPBE states of a free atom in the DFT code (1 atoms): 13 s on 8 vCPUs (AMD EPYC).", "RPBE points that settle a minimum, and its search for lower states, in the DFT code (81 atoms): 426 s on 16 vCPUs (AMD EPYC)."]}